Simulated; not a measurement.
{"formula": "Ca2Al2Hf2O9", "space_group": "Pbcn", "property": "point defect", "of": {"defect": "Er on Ca's site"}, "method": {"name": "HSE06 supercell at one k-point, with the atoms held where r²SCAN left them after a search in PBEsol, and corrected for its size, with the 4f electrons of Er held in the core, as many as Er³⁺ has", "program": "VASP 6.6.1, with our DFT code for the band gap and the permittivities, and pydefect 0.10.1 for the correction", "known_error": "This sort of defect wasn't checked systematically, but donors' levels deeper than 0.1 eV were 0.3 eV from measured ones on average, and anion vacancies' 0.5 eV; any level at which the 4f shell of Er gains or loses an electron is missing, and so is any charge that needs one."}, "notes": ["Charges from +1 to −1 were calculated, in a supercell of 120 atoms whose images lie 10.6 Å apart. There, at one mean-value k-point, away from Γ, VASP relaxed eleven defect structures with PBEsol, and then, with r²SCAN, the best at each charge that the defect held. A relaxation stops, often at its first step in the second functional, once it is predicted to gain under 4 meV more in the first or 8 meV in the second, and that gain is counted. One that runs out of steps may have up to 50 meV left. The size correction (after Kumagai and Oba) uses a static permittivity of 10.1 to 13.8 by axis.", "VASP then ran HSE06 on three of the defect's structures and on the perfect cell, with the atoms held. Those are the states that were stable in r²SCAN or might become so, and the hybrid hasn't tested any other charge. The valence-band top is the perfect cell's highest level, moved by r²SCAN's step from its k-point to the true top, and the gap of 6.8 eV is HSE06's by our DFT code. These values leave out spin–orbit coupling, which hardly changes the ground state's gap.", "The remaining notes are on the crystal's structure and ground state.", "The gap in r²SCAN is typically 20 to 30% too narrow, by our tests."], "caution": "Some of these results are doubtful; see the notes after them.", "values": {"stable_charges": null, "transition_levels": null}, "structure": {"cell": {"a": 9.074, "b": 5.53, "c": 14.904}, "sites": [["Ca", "8d", 0.0643, 0.1392, 0.1442], ["Al", "8d", 0.1586, 0.3073, 0.528], ["Hf", "8d", 0.1537, 0.3587, 0.8326], ["O", "4c", 0, 0.4816, 0.25], ["O", "8d", 0.0125, 0.2318, 0.9266], ["O", "8d", 0.1636, 0.3108, 0.4095], ["O", "8d", 0.1645, 0.0309, 0.7724], ["O", "8d", 0.2279, 0.4227, 0.0723]], "relaxed_in": "r²SCAN", "starting_structure": "a guess, made by putting other elements into another crystal's structure, and relaxing or resizing it with learned potentials"}, "ground_state": {"method": "r²SCAN", "program": "our DFT code", "energy_above_hull_meV_per_atom": 0, "magnetic_order": "none"}, "notes_on_the_results": {"notes": ["Its levels in HSE06 aren't settled, since not every run finished soundly.", "Counting from the valence-band top, the study from r²SCAN's energies, in the same gap, has (+1/0) at 6.00 eV; (0/−1) at 6.06 eV.", "These further numbers aren't settled. HSE06 has only a state at a charge of +1, and so no level."]}, "run_times": {"this_property": ["Our DFT code, HSE06 single point with band energies (60 atoms, 8 k-points, bands at 2 k-points): 2.5 min on 32 vCPUs (AMD EPYC).", "Our DFT code, r²SCAN single point with band energies (60 atoms, 30 k-points, bands at 4 k-points): 24 s on 16 vCPUs (Intel Xeon).", "Our DFT code, r²SCAN DFPT Γ-point phonons, permittivity and Born charges with their ground state (60 atoms, 12 k-points, further k-points of its own for the field's response): 6.5 min on 16 vCPUs (Intel Xeon).", "pydefect, finite-size charge corrections, 11 runs: 2 to 3 s each on 4 vCPUs, summing to 25 s.", "Its runs, timed or not, include those on the perfect crystal, and the semilocal search for the defect's structures."]}}